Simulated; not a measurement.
{"formula": "Ru2Ge3", "space_group": "P-4c2", "property": "Seebeck coefficient against doping and temperature", "of": {"carriers": "electrons"}, "method": {"name": "Boltzmann equation at a constant relaxation time, on HSE06's bands with spin–orbit coupling, as our own script fitted them to its levels and r²SCAN's", "program": "The DFT code and BoltzTraP2 26.3.1", "known_error": "In our tests on 16 doped crystals with gaps under 1 eV in r²SCAN, it missed 66 measured coefficients by 20 μV/K in the median, and nine in ten by under 70. Our checks add no k-points between the lines that a note describes, so a value can occasionally be off by several times what they show, above all where many bands cross near an edge, as in a supercell."}, "notes": ["In an intermetallic compound of a transition metal, HSE06 can make the gap far too wide.", "Each mass is that of one parabolic band with as many electrons and the same conductivity or Seebeck coefficient. Those are of the electrons alone, and count the undoped crystal's own among them.", "The values without an axis are for grains of all orientations side by side.", "While one sign of carrier conducts, the coefficient depends on how the relaxation time changes with energy, and not on its length. The second set of values has scattering in proportion to the density of states, which in doped crystals missed measurements by more, nearly always falling short, and sometimes had the wrong sign.", "Doping only moves the Fermi level in the static crystal's bands, which is crude at 10²¹ per cm³. Phonon drag and polarons are left out, and whether the crystal can be so doped or so heated isn't calculated.", "The remaining notes are on the crystal's structure and ground state.", "A real form can lie above another if it is made at high pressure or temperature. DFT can also misrank two forms, as r²SCAN puts rutile above anatase, and hcp Co above bcc.", "In an intermetallic compound, boride, carbide or silicide of a transition metal, the gap in r²SCAN can be too wide as well as too narrow."], "caution": "Some of these results are doubtful; see the notes after them.", "structure": {"cell": {"a": 5.736, "c": 9.278}, "sites": [["Ru", "2a", 0, 0, 0.25], ["Ru", "2d", 0.5, 0.5, 0], ["Ru", "4i", 0, 0.5, 0.1233], ["Ge", "4e", 0.3265, 0.3265, 0.25], ["Ge", "8j", 0.1517, 0.2823, 0.9143]], "relaxed_in": "r²SCAN", "starting_structure": "a calculated one from the Materials Project"}, "values": {"net_doping_per_cm3": [1e+18, 1e+19, 1e+20, 1e+21], "seebeck_coefficient_microvolt_per_K": {"300 K": [-706, -508, -313, -128], "600 K": [-744, -579, -381, -183], "900 K": [211, -507, -418, -222]}, "seebeck_coefficient_with_scattering_by_density_of_states_microvolt_per_K": {"300 K": [-660, -462, -274, -121], "600 K": [114, -534, -354, -160], "900 K": [447, 396, -336, -191]}, "seebeck_coefficient_by_axis_microvolt_per_K": {"a": {"300 K": [-699, -501, -306, -122], "600 K": [-753, -571, -373, -177], "900 K": [45, -551, -412, -216]}, "c": {"300 K": [-765, -567, -370, -163], "600 K": [-700, -617, -419, -214], "900 K": [385, -357, -441, -242]}}, "conductivity_over_relaxation_time_1e18_per_ohm_m_s": {"300 K": [0.011, 0.11, 1.1, 12], "600 K": [0.012, 0.12, 1.2, 12], "900 K": [0.087, 0.13, 1.2, 12]}, "conductivity_over_relaxation_time_by_axis_1e18_per_ohm_m_s": {"a": {"300 K": [0.015, 0.15, 1.5, 15], "600 K": [0.015, 0.15, 1.5, 15], "900 K": [0.066, 0.15, 1.4, 14]}, "c": {"300 K": [0.0036, 0.036, 0.38, 5.6], "600 K": [0.0062, 0.058, 0.59, 6.8], "900 K": [0.13, 0.089, 0.69, 7.3]}}, "undoped_seebeck_coefficient_microvolt_per_K": {"600 K": 507, "900 K": 329}, "undoped_seebeck_coefficient_with_scattering_by_density_of_states_microvolt_per_K": {"600 K": 630, "900 K": 413}, "undoped_seebeck_coefficient_by_axis_microvolt_per_K": {"a": {"600 K": 362, "900 K": 232}, "c": {"600 K": 628, "900 K": 414}}, "undoped_conductivity_over_relaxation_time_1e18_per_ohm_m_s": {"600 K": 0.0055, "900 K": 0.12}, "undoped_conductivity_over_relaxation_time_by_axis_1e18_per_ohm_m_s": {"a": {"600 K": 0.0038, "900 K": 0.081}, "c": {"600 K": 0.009, "900 K": 0.19}}, "undoped_carriers_of_each_sign_per_cm3": {"600 K": 4.8e+16, "900 K": 1.1e+18}, "fermi_level_above_the_conduction_band_bottom_eV": {"300 K": [-0.14, -0.08, -0.02, 0.07], "600 K": [-0.34, -0.22, -0.1, 0.05], "900 K": [-0.51, -0.37, -0.19, 0.01]}, "conductivity_mass_in_electron_masses": {"300 K": [2.6, 2.6, 2.5, 2.3], "600 K": [2.4, 2.4, 2.4, 2.3], "900 K": [2.4, 2.4, 2.4, 2.4]}, "seebeck_mass_in_electron_masses": {"300 K": [5.2, 5.2, 5.3, 4.9], "600 K": [4.5, 4.5, 4.5, 4.2], "900 K": [4.0, 4.0, 4.0, 3.9]}, "highest_power_factor_over_relaxation_time_1e10_W_per_m_K2_s": {"300 K": 20, "600 K": 41, "900 K": 59}, "doping_at_that_power_factor_per_cm3": {"300 K": 8e+20, "600 K": 1e+21, "900 K": 1e+21}, "seebeck_coefficient_at_that_power_factor_microvolt_per_K": {"300 K": -150, "600 K": -183, "900 K": -222}, "gap_of_these_bands_eV": 0.78}, "ground_state": {"method": "r²SCAN", "program": "dft", "energy_above_hull_meV_per_atom": 6, "magnetic_order": "none"}, "notes_on_the_results": {"notes": ["The bands are r²SCAN's, corrected by a fit to HSE06's own levels at 36 k-points. Near the edges the fit misses a point that is left out of it by about 8 meV, on average.", "The bands have a gap of 0.78 eV, against a gap of 0.46 eV in r²SCAN with spin–orbit coupling. HSE06 was made self-consistent on a thin k-mesh, which can widen a narrow gap by about 0.05 eV.", "Within 0.3 eV of their bottom, the conduction bands have minima at Γ (one valley), at Z (one valley, 0.02 eV higher), at Γ (one valley, in one spin–orbit branch, 0.08 eV higher) and at X (2 valleys, in one spin–orbit branch, 0.29 eV higher). Valleys with a barrier of under 15 meV between them count as one. Where the coupling parts the spins, a valley that is named for a point may lie beside it. Where two bands cross, the interpolation can make the crossing look like a valley.", "The sums count the calculated bands' states within 1.2 eV of the band edges, with BoltzTraP2's limit on the Fermi function's argument (fd._FD_XMAX) set to 60. For the second set, our script finds the mean squared velocity at each energy in bins of 0.005 meV, on up to eight randomly shifted k-meshes.", "BoltzTraP2 interpolated the bands from 480 k-points that symmetry leaves distinct, and misses further points near the edges by about 1 meV. The crystal's lattice planes lie up to 9.3 Å apart, so each k-point near a band edge was put on a line of 16 across the zone, at right angles to those planes. As a check, the sums were repeated with lines of half as many, and with a Fourier series that is smoother from one line to the next, each time with other random shifts. That changes the given tables of Seebeck coefficients and conductivities by 3% or less, with a coefficient's size taken as at least 86 μV/K and at most 500.", "The undoped crystal's own electrons and holes change the coefficient by 10 μV/K or more up to 10¹⁸ per cm³ at 600 K and up to 10¹⁹ at 900 K, and the second set's often at heavier doping and lower temperature too. Those values, of which some even have their sign reversed, hang on the gap, and on giving electrons and holes the same relaxation time.", "The undoped values hang on the gap, and the coefficient above all on the assumption that electrons and holes have the same relaxation time. At 600 K they hold only for a perfect crystal, since a real one's defects can outnumber so few carriers. At 300 K so few carriers cross the gap that they aren't given.", "The highest power factor is sought among the dopings of 10¹⁷ to 10²¹ per cm³ that give the coefficient the carriers' own sign, and leave the Fermi level within 0.5 eV of the gap. At 600 and 900 K it is still rising at one of those limits.", "The remaining notes are on the crystal's structure and ground state.", "The crystal lies 6 meV per atom above another structure of this formula, one from the Materials Project in space group Pbcn."]}, "run_times": {"this_property": ["r²SCAN+SOC single point with band energies, 14 runs (20 atoms, 64 k-points): from 41 s (bands at 9 k-points) to 4.6 min (bands at 53 k-points) on 16 vCPUs, summing to 34 min.", "Gaussian-process model of a hybrid's correction to the bands, 3 runs: 1 to 3 s each on 4 vCPUs (Intel Xeon), summing to 6 s.", "HSE06+SOC single point with band energies, 5 runs (20 atoms, 18 k-points, bands at 6 k-points, light settings): 2.8 to 4.3 min each on 32 vCPUs (AMD EPYC), summing to 19 min.", "BoltzTraP2, band interpolation and Boltzmann transport, 3 runs (20 atoms, 26 bands): from 21 s to 23 s (both of those: 480 irreducible k-points) on 4 vCPUs (AMD EPYC), summing to 65 s.", "BoltzTraP2, band interpolation and search for valleys (20 atoms, 26 bands, 118 irreducible k-points): 3 s on 4 vCPUs (AMD EPYC).", "Together these used 19 vCPU-hours."]}}